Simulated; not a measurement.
{"formula": "Hf6Co5Rh", "space_group": "C2/m", "property": "Bader charges", "method": {"name": "r²SCAN, with Bader's analysis of the density", "program": "our DFT code", "known_error": "In our tests on over 100 crystals, our DFT code's and VASP's mean charges of an element differed by 0.01 e in the median, and by about 0.3 e at most, in perchlorates, where our DFT code's match a calculation with all the electrons."}, "notes": ["Sites are numbered by element in the order of the structure's list, and are given only where an element's atoms differ by 0.05 e or more.", "A Bader charge is not an oxidation state: in a salt it's usually smaller, and in an alloy it also counts how the atoms share the space.", "Our own script averages the atoms' charges, and gives any maximum of the density on a bond between two like atoms of a non-metal or metalloid to those atoms.", "Electrons between the atoms, as in an electride, count as an atom's unless the density has a maximum there.", "The values leave out spin–orbit coupling.", "The remaining notes are on the crystal's structure and ground state.", "r²SCAN puts the magnetic metals Cr, Fe and Co too low in energy beside many of their compounds, so one that has been made can seem unstable, most of all where that element is among its competing phases.", "r²SCAN can give a metal moments that are too large, or that the real one lacks, and can choose the wrong order."], "structure": {"cell": {"a": 14.728, "b": 4.22, "c": 6.332, "beta": 102.42}, "sites": [["Hf", "4i", 0.1769, 0, 0.3371], ["Hf", "4i", 0.1764, 0, 0.8397], ["Hf", "4i", 0.4999, 0, 0.7544], ["Co", "2a", 0, 0, 0], ["Co", "4i", 0.357, 0, 0.4278], ["Co", "4i", 0.3579, 0, 0.9294], ["Rh", "2c", 0, 0, 0.5]], "relaxed_in": "r²SCAN", "starting_structure": "a calculated one from the Alexandria database"}, "values": {"mean_charges_e": {"Hf": 1.43, "Co": -1.4, "Rh": -1.57}, "charges_of_unlike_sites_e": {"Co1": -0.95, "Co2": -1.44, "Co3": -1.59}, "mean_basin_volumes_Å3": {"Hf": 13.9, "Co": 17.6, "Rh": 20.5}}, "ground_state": {"method": "r²SCAN", "program": "our DFT code", "energy_above_hull_meV_per_atom": 91, "magnetic_order": "antiferromagnetic"}, "run_times": {"this_property": ["Our DFT code, r²SCAN single point with Bader charges (24 atoms, 240 k-points, spin-polarised): 8.0 min on 16 vCPUs (AMD EPYC)."]}}